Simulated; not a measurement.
{"step": "H2* → 2 H*", "covered_by": "Br*, 4 in the cell, or 3.6 a nm²", "face": "Mo(110)", "about": "Part of a network of reactions for the thermal atomic layer deposition of Mo on itself. The slab was cut from the crystal at rev-vdW-DF2's lattice (a = 3.149 Å), and is 6.7 Å thick, with its lowest 50% of atoms held. In rev-vdW-DF2's tests of this slab with Cl, CO and an adatom, a finer k-mesh than the energies' moved an energy of adsorption by up to 0.03 eV (1.5%), a wider cell (where the site was the same) by 0.02 eV (0.8%), and more held layers by 0.02 eV (0.9%), where the percentages are of those energies' mean size. ", "method": "Plane-wave PAW DFT in our DFT code. rev-vdW-DF2 made the structures and vibrations, from starts that learned potentials proposed, and r²SCAN+rVV10, optB88-vdW and RPBE are single points on those structures. optB88-vdW is close kin to rev-vdW-DF2, so their agreement shows little. RPBE has no dispersion, so it binds large fragments too weakly, to the slab and to each other. A star marks what is adsorbed. Energies are electronic, with no zero-point energy unless they say so. PET-MAD ran with D3 dispersion. The slab is Mo64, with its lowest 32 atoms held, in a cell of 1.12 nm² by 22.5 Å, with a dipole correction. Its k-mesh is 2×2 shifted for structures and 3×3 for energies, which are extrapolated from a Gaussian smearing of 0.2 eV. Each energy had a search for lower electronic states. rev-vdW-DF2's also tested for a magnet, and the other methods have spin only where it found one. In a bond or a structure the slab's atoms are marked (s) and the layer's (l), and z is from the slab's highest atom under the layer alone. Atoms count as bonded within 1.22 times the sum of their covalent radii plus 0.1 Å, and hollows of different stacking aren't told apart. Wavenumbers are with the slab held still, so by the reduced mass the stretch of a bond to one of its atoms is too low, by up to about half where that atom is much the lighter. The layer is held still too, so the stretch of a heavy atom's bond to one of its light atoms can be several times too low. The layer's copies are spectators, and whatever the equation names is added to them. Every structure has that same count, which stay whole on the slab but are arranged anew, and its energy is taken against the layer alone, as its own search arranged it, which needn't be the lowest way. What is added can squeeze the spectators into the rest of a small cell, which can cost more than on a wide face at this coverage. Only a metal atom that is added, bare or in a complex, may bond to spectators, and not if one of its ligands is their like. Any other bond to one counts as another species, and so as another step. Whether such a layer would form, or last at a process's temperature, isn't tested here. Each reactant and product is at its lowest found, in a cell of its own with the whole layer. But H2* was sought by landing the free molecule, so a lower form may lie behind a barrier. A path may pass through such a form, and the values still count from the given one.", "the_layer_alone_in_rev-vdW-DF2": {"copies_by_their_bonds": {"Br to 3 Mo": 4}}, "search": "The learned potential PET-MAD began 18 scans and 40 guesses with the bonds half made, tried tops in 112 further arrangements of the spectators, and refined the lowest. DFT tried 3 of its lowest paths, and a lower one may exist. Moves between sites, of the spectators too, are taken to be faster than the step.", "known_errors": ["Against 15 barriers of small molecules on Ru, Rh, Ir and NiAl, derived from measurements (three are those of functionals that match molecular beams, one of them RPBE), the mean absolute error was 0.41 eV (46% of the mean size) in rev-vdW-DF2, 0.50 (55%) in r²SCAN+rVV10, 0.35 (39%) in optB88-vdW and 0.16 (18%) in RPBE. On average rev-vdW-DF2 put the 7 from the gas 0.56 eV (77%) too low, the 5 splittings on the surface 0.29 eV (31%) too low and the 3 recombinations 0.28 eV (22%) too high. In rev-vdW-DF2, 29 differences between them of over 0.2 eV (0.87 on average) were 58% off, and 86% had the right sign. So rev-vdW-DF2 missed our pass mark (0.2 eV and 25%, with differences under 50% off and 85% right in sign). RPBE met it. Trends between faces are barely tested. No measured case had a halogen, a precursor or a large ligand, or was on Mo or a silicide.", "That check is of clean faces. Among spectators only two values were checked, water's binding among O on Ru and CO's barrier to burning among O on Rh (with 0.44 of a layer, against the measured 0.5), and the mean absolute error was 0.18 eV (20% of the mean size) in rev-vdW-DF2, 0.33 (37%) in r²SCAN+rVV10, 0.18 (21%) in optB88-vdW and 0.27 (30%) in RPBE. These are too few for a pass.", "A lower arrangement may exist. A fragment that is no step's reactant has seldom had such a start.", "Of 161 random states and tops on covered faces, a search twice as long from another seed found one lower by over 0.1 eV for 29 (18%), by 1.12 eV at most, and only a higher one for 25. It found one for 1 of the 2 that had none.", "In 14 random cases with no spin in the narrower cells, VASP's r²SCAN+rVV10 gave the saddles' heights over their two ends within 0.008 eV of this program's on average (1.0% of their mean size), and 0.04 eV at worst."], "outcome": "The top is a saddle that was converged on DFT's forces, with a negative curvature along its mode. DFT relaxations from its two sides gave the structures before and after it. Those could stop at 0.05 eV/Å, so either may be a shelf and no true minimum.", "top_above_the_reactants_eV": {"covered": {"rev-vdW-DF2": 0.09, "r²SCAN+rVV10": 0.06, "optB88-vdW": 0.11, "RPBE": 0.1, "range": "0.05 eV, of values near zero (0.05 eV without RPBE)"}, "clean": {"rev-vdW-DF2": 0.07, "r²SCAN+rVV10": 0.05, "optB88-vdW": 0.09, "RPBE": 0.07}}, "top_above_the_free_molecule_eV": {"covered": {"rev-vdW-DF2": -0.29, "r²SCAN+rVV10": -0.38, "optB88-vdW": -0.22, "RPBE": -0.04, "range": "0.34 eV, 146% of their mean size (0.16 eV without RPBE)", "signs": "agree"}, "clean": {"rev-vdW-DF2": -0.33, "r²SCAN+rVV10": -0.45, "optB88-vdW": -0.27, "RPBE": -0.14}}, "top_above_the_products_eV": {"covered": {"rev-vdW-DF2": 1.06, "r²SCAN+rVV10": 1.2, "optB88-vdW": 1.05, "RPBE": 1.03, "range": "0.17 eV, 16% of their mean size (0.15 eV without RPBE)"}, "clean": {"rev-vdW-DF2": 1.08, "r²SCAN+rVV10": 1.18, "optB88-vdW": 1.08, "RPBE": 1.02}}, "reaction_energy_eV": {"covered": {"rev-vdW-DF2": -0.97, "r²SCAN+rVV10": -1.14, "optB88-vdW": -0.94, "RPBE": -0.93, "range": "0.21 eV, 21% of their mean size (0.20 eV without RPBE)", "signs": "agree"}, "clean": {"rev-vdW-DF2": -1.01, "r²SCAN+rVV10": -1.13, "optB88-vdW": -0.99, "RPBE": -0.95}}, "rise_of_the_top_from_the_clean_face_eV": {"rev-vdW-DF2": 0.05, "r²SCAN+rVV10": 0.07, "optB88-vdW": 0.05, "RPBE": 0.09, "range": "0.04 eV, of values near zero (0.02 eV without RPBE)", "signs": "agree"}, "entrance": "PET-MAD pressed the molecule through the layer onto the slab and lifted it off in several ways, and DFT relaxed only the highest point of the lowest one or two, with the height of its centre held and springs that keep its bonds from stretching far, which can raise it. A point whose layer then moved by over 0.8 Å is passed over, so the easiest way in may be lower. It lay 2.9 Å from the slab, and at -0.05 eV against the free molecule in rev-vdW-DF2. So no clear barrier over the gas was seen, but the potential may hide one further in.", "rates": {"about": "By transition-state theory, at kT/h over the highest in free energy of the top and the two sides, with no tunnelling, diffusion or count of equivalent paths. Where two fragments meet, a constant is per site, and is to be multiplied by both coverages. The adsorbate's atoms vibrate harmonically on a rigid slab, with imaginary modes and those under 50 cm⁻¹ raised to that, which understates the entropy of what is loosely bound. They leave out the layer's own vibrations and the entropy of its arrangements.", "°C": [200, 300, 400], "forward": {"rev-vdW-DF2_zero_point_change_to_the_top_eV": -0.09, "rev-vdW-DF2_prefactor_over_the_top_at_300_°C_per_s": "9.0e+12", "log10_rate_constant_per_s": {"rev-vdW-DF2": [13.0, 13.0, 13.0], "r²SCAN+rVV10": [13.0, 13.1, 13.1], "optB88-vdW": [12.7, 12.8, 12.9], "RPBE": [12.8, 12.9, 12.9], "range": [0.3, 0.3, 0.2], "range_without_RPBE": [0.3, 0.3, 0.2]}}, "backward": {"rev-vdW-DF2_zero_point_change_to_the_top_eV": -0.08, "rev-vdW-DF2_prefactor_over_the_top_at_300_°C_per_s": "3.4e+13", "log10_rate_constant_per_s": {"rev-vdW-DF2": [2.9, 4.9, 6.3], "r²SCAN+rVV10": [1.2, 3.5, 5.1], "optB88-vdW": [3.0, 4.9, 6.3], "RPBE": [3.2, 5.1, 6.4], "range": [2.0, 1.6, 1.3], "range_without_RPBE": [1.8, 1.4, 1.2]}}, "from_the_gas": {"about": "Of an ideal gas that is trapped at every collision, and then either leaves or takes this step, on 15 sites a nm². It assumes a free way to where the path begins, which may be a ready hole in the layer, so the real chance may be orders of magnitude lower.", "collisions_per_site_and_s_at_10_Pa": [57000.0, 52000.0, 48000.0], "log10_chance_per_collision_if_the_way_in_is_free": {"rev-vdW-DF2": [0.0, 0.0, 0.0], "r²SCAN+rVV10": [0.0, 0.0, 0.0], "optB88-vdW": [0.0, -0.1, -0.1], "RPBE": [-0.8, -0.9, -0.9], "range": [0.8, 0.9, 0.9], "range_without_RPBE": [0.0, 0.1, 0.1]}}}, "in_rev-vdW-DF2": {"apart": {"H2*": "H to 1 Mo (×2)", "H*": "H to 3 Mo"}, "along_the_path": {"before": {"eV_against_the_top_on_the_structures_mesh": -0.07, "parting_H1–H2_Å": 0.87, "bonded": "H to 1 Mo (×2)"}, "top": {"eV_against_the_top_on_the_structures_mesh": 0.0, "parting_H1–H2_Å": 1.12, "bonded": "H to 1 Mo (×2)"}, "after": {"eV_against_the_top_on_the_structures_mesh": -1.08, "parting_H1–H2_Å": 2.76, "bonded": "H to 3 Mo (×2)"}}, "at_the_top": {"bonds_to_the_slab_Å": {"H1–Mo(s)": [1.8], "H2–Mo(s)": [1.82]}, "bader_charge_e": -0.35, "bader_charges_e": {"H1": -0.18, "H2": -0.17}, "work_function_eV": {"the_layer_alone": 4.43, "with_it": 4.48}, "wavenumbers_cm-1": "913i 273 289 511 1584 1711", "to_the_nearest_spectators_Å": ["H1–Br(l) 3.28", "H2–Br(l) 3.78", "H1–Br(l) 4.90"], "structure_Å": "H1 0.00 0.00 1.78; H2 1.09 -0.09 1.54; Mo(s) 0.13 -0.24 0.00; Br(l) 0.70 3.19 2.08; Br(l) 2.24 -3.65 2.10; Br(l) -3.19 -3.70 2.07"}}, "doubts": ["Some of these results are doubtful; see the notes after them."], "notes_on_the_results": {"doubts": ["On PET-MAD 17 of 40 starts of H2* on the clean face broke up, so it may split as it lands. Its state is only the lowest that stayed whole."]}, "run_times": ["a search for a fragment's layers with the learned potential PET-MAD (78 atoms): 1,186 s on 16 vCPUs (AMD EPYC).", "anneals by molecular dynamics, and relaxations with a learned potential, and not DFT (68 atoms): 87 s on one shared H100.", "relaxations with a learned potential, and not DFT (68 atoms): 1 s on one shared H100.", "rev-vdW-DF2 relaxation of a slab in our DFT code, 4 runs (68 atoms): 43 to 48 s each on 16 vCPUs (AMD EPYC).", "rev-vdW-DF2 single point on a slab in our DFT code, with a search for lower electronic states, 3 runs (68 to 70 atoms): 23 to 368 s each on 16 vCPUs (AMD EPYC).", "a search for a fragment's poses with the learned potential PET-MAD (66 atoms): 113 s on 16 vCPUs (AMD EPYC).", "a search for a step's saddles with the learned potential PET-MAD, 2 runs (66 to 70 atoms): 154 to 1,373 s each on 16 vCPUs (AMD EPYC, Intel Xeon).", "a search for a fragment's poses among spectators with the learned potential PET-MAD (70 atoms): 278 s on 16 vCPUs (Intel Xeon).", "rev-vdW-DF2 search for a saddle and its ends in our DFT code, with the learned potential PET-MAD choosing the steps (70 atoms): 950 s on 16 vCPUs (Intel Xeon).", "r²SCAN+rVV10 single point on a slab in our DFT code, with a search for lower electronic states, 2 runs (68 to 70 atoms): 98 to 161 s each on 16 vCPUs (AMD EPYC).", "optB88-vdW single point on a slab in our DFT code, with a search for lower electronic states, 2 runs (68 to 70 atoms): 29 to 45 s each on 16 vCPUs (AMD EPYC).", "RPBE single point on a slab in our DFT code, with a search for lower electronic states, 2 runs (68 to 70 atoms): 28 to 58 s each on 16 vCPUs (AMD EPYC, Intel Xeon).", "rev-vdW-DF2 force constants of an adsorbate by finite differences in our DFT code (70 atoms): 133 s on 16 vCPUs (AMD EPYC)."]}